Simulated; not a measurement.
{"formula": "LaAuAl", "space_group": "Pnma", "property": "surface energy and work function", "of": {"face": "(1 0 0)", "termination": "La, with Al at 1.21 Å beneath it as cut"}, "method": {"name": "r²SCAN on a slab", "program": "dft", "known_error": "In our r²SCAN tests, work functions were 0.2 eV too low on average and up to 0.7 (37 faces of 16 crystals), and five elements' mean surface energies within 21% of measurement; compounds' are untested."}, "notes": ["The surface stress is rough: in our test on one face of a metal, it went from 0.8 to 1.9 N/m with the mesh and the thickness.", "The cut breaks 16.7 La–Al (3.24 to 3.38 Å), 16.7 La–Au (3.48 Å), 11.1 La–La (3.75 to 3.97 Å) and 5.6 Au–Al (2.82 Å) bonds per nm², for the two new faces together.", "The slab is bare and stoichiometric. A learned potential (PET-OMat) chose its cut and starting positions, from which r²SCAN relaxed it. A reconstruction may have been missed, and no other thickness was tried.", "The values leave out spin–orbit coupling.", "The remaining notes are on the crystal's structure and ground state.", "A real form can lie above another if it is made at high pressure or temperature. DFT can also misrank two forms, as r²SCAN puts rutile above anatase, and hcp Co above bcc."], "values": {"surface_energy_J_per_m2": 1.13, "work_function_eV": 2.2, "tensile_surface_stress_averaged_over_directions_N_per_m": 0.6, "outer_atoms_move_out_from_slab_middle_A": {"La": -0.25}}, "structure": {"cell": {"a": 7.731, "b": 4.67, "c": 7.696}, "sites": [["La", "4c", 0.0134, 0.25, 0.1903], ["Au", "4c", 0.3065, 0.25, 0.9081], ["Al", "4c", 0.1706, 0.25, 0.5832]], "relaxed_in": "r²SCAN", "starting_structure": "a calculated one from the Materials Project", "slab": {"atoms": 24, "thickness_A": 15.5, "surface_cell": {"a": 4.67, "b": 7.7, "gamma": 90.0}}}, "ground_state": {"method": "r²SCAN", "program": "dft", "energy_above_hull_meV_per_atom": 23, "magnetic_order": "none"}, "notes_on_the_results": {"notes": ["Another cut of this face gives 1.26 J/m².", "The remaining notes are on the crystal's structure and ground state.", "The crystal lies 23 meV per atom above another structure of this formula, one from OQMD in space group Imm2."]}, "run_times": {"this_property": ["The learned potential PET-OMat, first guess at the structure, which DFT may not use (12 atoms): 12 s on 4 vCPUs (Intel Xeon).", "The learned potential PET-OMat, screening and relaxations of candidate slabs, 3 runs (at most 112 atoms): from 46 s (1 face) to 4.3 min (15 faces) on 16 vCPUs (Intel Xeon), summing to 5.9 min.", "r²SCAN relaxation in a fixed cell, 4 runs (24 atoms, cell with vacuum): from 39 s (40 k-points, 4 steps) to 92 s (40 k-points, 6 steps) on 16 vCPUs (AMD EPYC), summing to 4.1 min.", "r²SCAN single point, 7 runs: from 16 s (12 atoms, 756 k-points) to 85 s (24 atoms, 96 k-points, cell with vacuum) on 16 vCPUs (AMD EPYC), summing to 5.3 min.", "Together these used 4.1 vCPU-hours.", "These runs were for 4 cuts of its faces together."]}}